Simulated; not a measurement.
{"formula": "Si3N4", "space_group": "Fd-3m", "property": "sound speeds, the Debye temperature, and rough estimates of the thermal conductivity", "method": {"name": "Christoffel's equation for sound, starting from the crystal as relaxed in SCAN", "program": "VASP 6.6.1", "run_in": "SCAN", "by_quantity": ["Debye temperature, longitudinal speed of sound, transverse speed of sound: SCAN, from the elastic constants"], "in_general": "The elastic constants, from strained cells in the ground state's own method, give the speeds and the Debye temperature. Cahill's model gives the conductivity of a glass, and Slack's formula a rough one for the crystal, with no scattering calculated and the anharmonicity guessed from Poisson's ratio. In our test on 51 measured crystals, with r²SCAN's elastic constants, Slack's was typically off by a factor of 2.6, either way. The ground state's own program gives the stresses. Our own scripts fit the elastic constants to them, and apply the published formulas."}, "structure": {"origin_choice": 2, "cell": {"a": 7.721}, "sites": [["Si", "8a", 0.125, 0.125, 0.125], ["Si", "16d", 0.5, 0.5, 0.5], ["N", "32e", 0.2574, 0.2574, 0.2574]], "relaxed_in": "SCAN", "starting_structure": "a calculated one from the Open Quantum Materials Database"}, "values": {"longitudinal_sound_speed_of_a_polycrystal_in_km/s": 13.03, "shear_sound_speed_of_a_polycrystal_in_km/s": 8.24, "Debye_mean_of_the_sound_speeds_in_km/s": 8.97, "highest_sound_speed_in_any_direction_in_km/s": 14.07, "lowest_sound_speed_in_any_direction_in_km/s": 6.73, "acoustic_impedance_of_a_polycrystal_in_MRayl": 52.8, "Debye_temperature_from_the_elastic_constants_in_K": 1324, "least_lattice_thermal_conductivity_at_300_K_by_Cahill's_model_in_W/(m_K)": 1.84, "lattice_thermal_conductivity_at_300_K_by_Slack's_formula_in_W/(m_K)": 132.1}, "notes_on_the_results": {"notes": ["Sound, from the elastic constants by VASP's SCAN: in a polycrystal 13.03 km/s lengthwise and 8.24 in shear, from a bulk modulus of 321 GPa, a shear modulus of 275 GPa and a density of 4.05 g/cm³. Its acoustic impedance is 52.8 MRayl.", "The three waves' speeds in km/s are 11.82, 9.44 and 9.44 along a. Over all directions they range from 6.73 to 14.07.", "Debye temperature: 1324 K, from a mean speed of 8.97 km/s, which is over the single crystal's directions and weights the slowest waves most.", "Cahill's model gives 1.84 W/(m K) at 300 K for the conductivity that its lattice would have as a glass, which is roughly the least that it could have.", "Slack's formula gives 130 W/(m K) at 300 K, for 14 atoms in the primitive cell and a Grüneisen parameter of 1.17, which is only guessed from Poisson's ratio, 0.17. No scattering of phonons was calculated."]}, "run_times": {"this_calculation": ["The learned potential PET-OMat, finite-difference Hessian to precondition DFT's relaxation, 2 runs (14 atoms): 11 to 12 s each on 4 vCPUs (Intel Xeon).", "VASP, SCAN relaxation in a fixed cell for the elastic constants, 2 runs (14 atoms, 6×6×6 k-mesh, 3 steps): 4.8 to 4.9 min each on 16 vCPUs (AMD EPYC).", "Together these used 2.6 vCPU-hours."]}}